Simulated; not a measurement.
{"formula": "FeSc2SnO6", "space_group": "P1", "property": "surface energy and band edges", "of": {"face": "(0 0 1)", "terminations": ["Sc, with 3 O at 0.89 Å and Sn at 1.80 Å beneath it as cut", "Fe, with 3 O at 0.86 Å beneath it as cut"]}, "method": {"name": "r²SCAN+U (U = 2.5 eV on Fe) on a slab", "program": "dft"}, "notes": ["The cut breaks 12.2 Fe–O (2.20 to 2.31 Å) and 12.2 Sc–O (2.16 to 2.25 Å) bonds per nm², for the two new faces together.", "The slab's two sides differ, so its energy and stress are their means, and any pair of numbers is in the order of the terminations.", "With a U, the d or f electrons at a face may have several states, and no other was sought.", "The slab is bare and stoichiometric. A learned potential (PET-OMat) chose its cut.", "The values leave out spin–orbit coupling.", "The remaining notes are on the crystal's structure and ground state.", "In our tests on oxides, the gap in r²SCAN with a U missed measured ones by 0.5 eV on average, and was about as often too wide as too narrow.", "r²SCAN+U can choose the wrong magnetic order, or give one to a crystal that really has none."], "caution": "Some of these results are doubtful; see the notes after them.", "values": {"mean_surface_energy_J_per_m2": null, "ionisation_energy_eV": null, "electron_affinity_eV": null}, "structure": {"cell": {"a": 5.304, "b": 5.328, "c": 5.647, "alpha": 117.23, "beta": 90.97, "gamma": 119.58}, "sites": [["Fe", "1a", 0, 0, 0], ["Sc", "1a", 0.2157, 0.4295, 0.6376], ["Sc", "1a", 0.7182, 0.4359, 0.1409], ["Sn", "1a", 0.5092, 0.0151, 0.5178], ["O", "1a", 0.1214, 0.5377, 0.3304], ["O", "1a", 0.322, 0.2213, 0.817], ["O", "1a", 0.4091, 0.2099, 0.3197], ["O", "1a", 0.6083, 0.9163, 0.8233], ["O", "1a", 0.8006, 0.9155, 0.331], ["O", "1a", 0.9067, 0.5001, 0.8161]], "relaxed_in": "r²SCAN+U (U = 2.5 eV on Fe)", "starting_structure": "a calculated one from the Alexandria database", "slab": {"atoms": 60, "thickness_A": 28.6, "surface_cell": {"a": 5.3, "b": 5.33, "gamma": 119.6}}}, "ground_state": {"method": "r²SCAN+U", "program": "dft", "energy_above_hull_meV_per_atom": 44, "magnetic_order": "antiferromagnetic"}, "notes_on_the_results": {"notes": ["Those differ slightly, which adds to the error of any difference between the runs, and can by itself fail a check.", "As cut, the slab has an electric field inside, from a polar cut or from charge that passes between its sides, and it wasn't relaxed. Another termination of this face needn't have one. Such a field tilts a slab's levels, and makes its energy depend on its thickness. So its figures are unreliable, and none is given as a value.", "The remaining notes are on the crystal's structure and ground state.", "The lowest calculated mixture of competing phases rests on the fitted energy of Fe, with which that metal's compounds are usually off by 0.1 eV for each of its atoms, and seldom by over 0.3. Alloys and other metal-rich compounds of Fe are left out in r²SCAN+U, and one of them might lower the mixture."], "on_the_method": {"known_error": "None applies, since it gives no value."}}, "run_times": {"this_property": ["The learned potential PET-OMat, first guess at the structure, which DFT may not use (20 atoms): 9 s on 4 vCPUs (AMD EPYC).", "The learned potential PET-OMat, screening and relaxations of candidate slabs, 6 runs: from 67 s (at most 96 atoms, 1 face) to 5.3 min (at most 96 atoms, 12 faces) on 16 vCPUs (AMD EPYC), summing to 13 min.", "r²SCAN+U single point, 18 runs (spin-polarised): from 10 s (20 atoms, 48 k-points) to 23 min (60 atoms, 121 k-points, cell with vacuum) on 16 vCPUs, summing to 2.2 h.", "r²SCAN+U single point, 4 runs (100 atoms, 66 k-points, spin-polarised, cell with vacuum): 15 to 32 min each on 32 vCPUs, summing to 89 min.", "r²SCAN+U single point, with its SCF unconverged (60 atoms, 16 k-points, spin-polarised, cell with vacuum): 7.4 min on 16 vCPUs (AMD EPYC).", "r²SCAN+U single point, 2 runs (60 atoms, spin-polarised, cell with vacuum): 50 min (16 k-points) and 94 min (121 k-points) on 32 vCPUs (Intel Xeon).", "r²SCAN+U relaxation in a fixed cell, with its SCF unconverged (40 atoms, 16 k-points, spin-polarised, cell with vacuum): 2.7 min on 16 vCPUs (AMD EPYC).", "r²SCAN+U relaxation in a fixed cell (40 atoms, 16 k-points, spin-polarised, cell with vacuum, 12 steps): 82 min on 32 vCPUs (Intel Xeon).", "r²SCAN+U relaxation in a fixed cell, 4 runs (spin-polarised): from 77 s (20 atoms, 48 k-points, 6 steps) to 25 min (60 atoms, 49 k-points, cell with vacuum, 8 steps) on 16 vCPUs (Intel Xeon), summing to 48 min.", "r²SCAN+U single point with band energies (20 atoms, 32 k-points, bands at 1 k-point, spin-polarised): 8 s on 16 vCPUs (AMD EPYC).", "HSE06 single point, 2 runs (20 atoms, 32 k-points, spin-polarised): 56 to 86 s each on 16 vCPUs.", "PBEsol+U single point, 2 runs (20 atoms, 12 k-points, spin-polarised): 14 to 21 s each on 4 vCPUs (AMD EPYC).", "PBEsol+U search for the lowest filling of the orbitals (20 atoms, 12 k-points, spin-polarised, light settings): 35 s on 4 vCPUs (AMD EPYC).", "Together these used 223 vCPU-hours.", "These runs were for 8 cuts of its faces together."]}}